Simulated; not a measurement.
{"series": "Core levels after adsorption of compounds of Ta on bare Si(100), with buckled dimers (p(2×2))", "what_changes": "the ligands", "about": "These values are gathered from the members' own records, and the series may have further members that aren't given here. A pair of members is compared in the methods that have both. The methods disagree on it if two put it in opposite orders, each by more than any stated margin, and it's otherwise too close to tell if one is within that margin. Signs are counted likewise. A percentage is null where the mean size is within the margin. Agreement between methods doesn't show that they're right.", "quantities": [{"quantity": "Ta 4f7/2 binding energy from the clean face's vacuum level, in eV", "methods_and_checks": ["Plane-wave PAW DFT in VASP 6.6.1, as the difference of total energies with and without a core hole, corrected on a surface for the hole's periodic images. Each functional takes the same structure, which r²SCAN+rVV10 in our DFT code relaxed, mostly from a learned potential's proposal. Each element's binding energies are tied to one measured line, so the functionals' agreement on their size shows little, and it's their changes between members that test them. The runs have a frozen core, and on our test molecules r²SCAN's 2p shifts of Al, Si, P and S were on average 6 to 7% larger than all-electron PySCF's, by up to 0.6 eV, and some metals' were off by as large a share or more. A small shift whose initial- and final-state parts nearly cancel can be off by a larger one. A member with unlike atoms of an element gives the sort that its note names. Unless the quantity names an element, that atom can be of another element from one member to the next, as the one that binds comes first. Outside metals each face has its own zero, its vacuum level, so a change of binding energy between faces includes that of their potentials, and spectra wouldn't show it as it stands. Members can differ in their site and coverage, and their own records have the known errors."], "members": [{"member": "TaF5", "note": "4f7/2 of Ta in TaF5, bonded to 5 F, and to Si of the surface; its own record has a doubt; its sort is unchecked against measurements. Its energy was slow to settle, probably as electrons drifted into a level that the hole pulls down, so every functional's value may include some or all of that transfer.", "r²SCAN": 32.14, "HSE06": 32.18, "PBEsol": 31.65}, {"member": "TaCl5", "note": "4f7/2 of Ta in TaCl5, bonded to 5 Cl, and to Si of the surface; its own record has a doubt; its sort is unchecked against measurements. Its energy was slow to settle, probably as electrons drifted into a level that the hole pulls down, so every functional's value may include some or all of that transfer.", "r²SCAN": 30.66, "HSE06": 30.68, "PBEsol": 30.17}, {"member": "Ta(NMe2)5", "note": "4f7/2 of Ta in Ta(NMe2)5, bonded to 5 N; its own record has a doubt; its sort is unchecked against measurements. Its energy was slow to settle, probably as electrons drifted into a level that the hole pulls down, so every functional's value may include some or all of that transfer.", "r²SCAN": 30.8, "HSE06": 30.9, "PBEsol": 30.24}, {"member": "Ta(NtBu)(NEt2)3", "note": "4f7/2 of Ta in Ta(NtBu)(NEt2)3, bonded to 4 N, and to Si of the surface; its own record has a doubt; its sort is unchecked against measurements. Its energy was slow to settle, probably as electrons drifted into a level that the hole pulls down, so every functional's value may include some or all of that transfer.", "HSE06": 29.46, "PBEsol": 29.18}]}, {"quantity": "shift of the named atom's line from the free molecule's, in eV", "methods_and_checks": ["Plane-wave PAW DFT in VASP 6.6.1, as the difference of total energies with and without a core hole, corrected on a surface for the hole's periodic images. Each functional takes the same structure, which r²SCAN+rVV10 in our DFT code relaxed, mostly from a learned potential's proposal. Each element's binding energies are tied to one measured line, so the functionals' agreement on their size shows little, and it's their changes between members that test them. The runs have a frozen core, and on our test molecules r²SCAN's 2p shifts of Al, Si, P and S were on average 6 to 7% larger than all-electron PySCF's, by up to 0.6 eV, and some metals' were off by as large a share or more. A small shift whose initial- and final-state parts nearly cancel can be off by a larger one. A member with unlike atoms of an element gives the sort that its note names. Unless the quantity names an element, that atom can be of another element from one member to the next, as the one that binds comes first. Outside metals each face has its own zero, its vacuum level, so a change of binding energy between faces includes that of their potentials, and spectra wouldn't show it as it stands. Members can differ in their site and coverage, and their own records have the known errors."], "members": [{"member": "TaF5", "note": "4f7/2 of Ta in TaF5, bonded to 5 F, and to Si of the surface; counted from free TaF5's Ta bonded to 5 F; its own record has a doubt; its sort is unchecked against measurements. Its energy was slow to settle, probably as electrons drifted into a level that the hole pulls down, so every functional's value may include some or all of that transfer.", "r²SCAN": -3.84, "HSE06": -3.96, "PBEsol": -3.68}, {"member": "TaCl5", "note": "4f7/2 of Ta in TaCl5, bonded to 5 Cl, and to Si of the surface; counted from free TaCl5's Ta bonded to 5 Cl; its own record has a doubt; its sort is unchecked against measurements. Its energy was slow to settle, probably as electrons drifted into a level that the hole pulls down, so every functional's value may include some or all of that transfer.", "r²SCAN": -3.18, "HSE06": -3.16, "PBEsol": -3.08}, {"member": "Ta(NMe2)5", "note": "4f7/2 of Ta in Ta(NMe2)5, bonded to 5 N; counted from free Ta(NMe2)5's Ta bonded to 5 N; its own record has a doubt; its sort is unchecked against measurements. Its energy was slow to settle, probably as electrons drifted into a level that the hole pulls down, so every functional's value may include some or all of that transfer.", "r²SCAN": 1.43, "HSE06": 1.56, "PBEsol": 1.34}, {"member": "Ta(NtBu)(NEt2)3", "note": "4f7/2 of Ta in Ta(NtBu)(NEt2)3, bonded to 4 N, and to Si of the surface; counted from free Ta(NtBu)(NEt2)3's Ta bonded to 4 N; its own record has a doubt; its sort is unchecked against measurements. Its energy was slow to settle, probably as electrons drifted into a level that the hole pulls down, so every functional's value may include some or all of that transfer.", "HSE06": 0.74, "PBEsol": 0.73}]}, {"quantity": "shift from the substrate's own line, of a surface atom that the species has changed, in eV", "methods_and_checks": ["Plane-wave PAW DFT in VASP 6.6.1, as the difference of total energies with and without a core hole, corrected on a surface for the hole's periodic images. Each functional takes the same structure, which r²SCAN+rVV10 in our DFT code relaxed, mostly from a learned potential's proposal. Each element's binding energies are tied to one measured line, so the functionals' agreement on their size shows little, and it's their changes between members that test them. The runs have a frozen core, and on our test molecules r²SCAN's 2p shifts of Al, Si, P and S were on average 6 to 7% larger than all-electron PySCF's, by up to 0.6 eV, and some metals' were off by as large a share or more. A small shift whose initial- and final-state parts nearly cancel can be off by a larger one. A member with unlike atoms of an element gives the sort that its note names. Unless the quantity names an element, that atom can be of another element from one member to the next, as the one that binds comes first. Outside metals each face has its own zero, its vacuum level, so a change of binding energy between faces includes that of their potentials, and spectra wouldn't show it as it stands. Members can differ in their site and coverage, and their own records have the known errors."], "members": [{"member": "TaF5", "note": "2p3/2 of surface Si bonded to 3 Si, and to F of the species; its own record has a doubt; its sort is unchecked against measurements", "r²SCAN": 1.1, "HSE06": 1.13, "PBEsol": 1.0}, {"member": "TaCl5", "note": "2p3/2 of surface Si bonded to 3 Si, and to Cl of the species; its own record has a doubt; its sort is unchecked against measurements", "r²SCAN": 0.8, "HSE06": 0.87, "PBEsol": 0.71}, {"member": "Ta(NMe2)5", "note": "2p3/2 of surface Si bonded to 3 Si, and to N of the species; its own record has a doubt; its sort is unchecked against measurements", "r²SCAN": 0.71, "HSE06": 0.76, "PBEsol": 0.62}, {"member": "Ta(NtBu)(NEt2)3", "note": "2p3/2 of surface Si bonded to 3 Si, and to N of the species; its sort is unchecked against measurements", "r²SCAN": 0.43, "HSE06": 0.44, "PBEsol": 0.4}], "agreement": {"margin": 0.1, "all methods": {"on_each_member's_sign": {"agree": 4, "disagree": 0}, "on_each_pair's_order": {"agree": 5, "disagree": 0, "too_close_to_tell": 1}}, "HSE06 against r²SCAN": {"on_each_member's_sign": {"agree": 4, "disagree": 0}, "on_each_pair's_order": {"agree": 5, "disagree": 0, "too_close_to_tell": 1}, "mean_difference": 0.04, "mean_absolute_difference_as_percent_of_the_mean_size": 5.3, "mean_absolute_difference_in_changes_between_members_as_percent_of_their_mean_size": 9.5}, "PBEsol against r²SCAN": {"on_each_member's_sign": {"agree": 4, "disagree": 0}, "on_each_pair's_order": {"agree": 5, "disagree": 0, "too_close_to_tell": 1}, "mean_difference": -0.0775, "mean_absolute_difference_as_percent_of_the_mean_size": 10.2, "mean_absolute_difference_in_changes_between_members_as_percent_of_their_mean_size": 10.0}}}, {"quantity": "N 1s binding energy from the clean face's vacuum level, in eV", "methods_and_checks": ["Plane-wave PAW DFT in VASP 6.6.1, as the difference of total energies with and without a core hole, corrected on a surface for the hole's periodic images. Each functional takes the same structure, which r²SCAN+rVV10 in our DFT code relaxed, mostly from a learned potential's proposal. Each element's binding energies are tied to one measured line, so the functionals' agreement on their size shows little, and it's their changes between members that test them. The runs have a frozen core, and on our test molecules r²SCAN's 2p shifts of Al, Si, P and S were on average 6 to 7% larger than all-electron PySCF's, by up to 0.6 eV, and some metals' were off by as large a share or more. A small shift whose initial- and final-state parts nearly cancel can be off by a larger one. A member with unlike atoms of an element gives the sort that its note names. Unless the quantity names an element, that atom can be of another element from one member to the next, as the one that binds comes first. Outside metals each face has its own zero, its vacuum level, so a change of binding energy between faces includes that of their potentials, and spectra wouldn't show it as it stands. Members can differ in their site and coverage, and their own records have the known errors."], "members": [{"member": "Ta(NMe2)5", "note": "1s of N in Ta(NMe2)5, bonded to 2 C and Ta, and to Si of the surface; the mean of 1 at 404.71 and 1 at 405.48 in r²SCAN; its own record has a doubt; its sort is unchecked against measurements", "r²SCAN": 405.1, "HSE06": 405.19, "PBEsol": 405.07}, {"member": "Ta(NtBu)(NEt2)3", "note": "1s of N in Ta(NtBu)(NEt2)3, bonded to 2 C and Ta, and to Si of the surface; its sort is unchecked against measurements", "r²SCAN": 404.09, "HSE06": 404.15, "PBEsol": 404.18}], "agreement": {"margin": 0.1, "all methods": {"on_each_member's_sign": {"agree": 2, "disagree": 0}, "on_each_pair's_order": {"agree": 1, "disagree": 0}}, "HSE06 against r²SCAN": {"on_each_member's_sign": {"agree": 2, "disagree": 0}, "on_each_pair's_order": {"agree": 1, "disagree": 0}, "mean_difference": 0.075, "mean_absolute_difference_as_percent_of_the_mean_size": 0.0, "mean_absolute_difference_in_changes_between_members_as_percent_of_their_mean_size": 3.0}, "PBEsol against r²SCAN": {"on_each_member's_sign": {"agree": 2, "disagree": 0}, "on_each_pair's_order": {"agree": 1, "disagree": 0}, "mean_difference": 0.03, "mean_absolute_difference_as_percent_of_the_mean_size": 0.0, "mean_absolute_difference_in_changes_between_members_as_percent_of_their_mean_size": 11.9}}}, {"quantity": "C 1s binding energy from the clean face's vacuum level, in eV", "methods_and_checks": ["Plane-wave PAW DFT in VASP 6.6.1, as the difference of total energies with and without a core hole, corrected on a surface for the hole's periodic images. Each functional takes the same structure, which r²SCAN+rVV10 in our DFT code relaxed, mostly from a learned potential's proposal. Each element's binding energies are tied to one measured line, so the functionals' agreement on their size shows little, and it's their changes between members that test them. The runs have a frozen core, and on our test molecules r²SCAN's 2p shifts of Al, Si, P and S were on average 6 to 7% larger than all-electron PySCF's, by up to 0.6 eV, and some metals' were off by as large a share or more. A small shift whose initial- and final-state parts nearly cancel can be off by a larger one. A member with unlike atoms of an element gives the sort that its note names. Unless the quantity names an element, that atom can be of another element from one member to the next, as the one that binds comes first. Outside metals each face has its own zero, its vacuum level, so a change of binding energy between faces includes that of their potentials, and spectra wouldn't show it as it stands. Members can differ in their site and coverage, and their own records have the known errors."], "members": [{"member": "Ta(NMe2)5", "note": "1s of C in Ta(NMe2)5, bonded to 3 H and N; its own record has a doubt; its sort is unchecked against measurements", "r²SCAN": 291.84, "HSE06": 291.9, "PBEsol": 291.65}, {"member": "Ta(NtBu)(NEt2)3", "note": "1s of C in Ta(NtBu)(NEt2)3, bonded to 2 H, N and C; its sort is unchecked against measurements", "r²SCAN": 290.55, "HSE06": 290.56, "PBEsol": 290.49}], "agreement": {"margin": 0.1, "all methods": {"on_each_member's_sign": {"agree": 2, "disagree": 0}, "on_each_pair's_order": {"agree": 1, "disagree": 0}}, "HSE06 against r²SCAN": {"on_each_member's_sign": {"agree": 2, "disagree": 0}, "on_each_pair's_order": {"agree": 1, "disagree": 0}, "mean_difference": 0.035, "mean_absolute_difference_as_percent_of_the_mean_size": 0.0, "mean_absolute_difference_in_changes_between_members_as_percent_of_their_mean_size": 3.9}, "PBEsol against r²SCAN": {"on_each_member's_sign": {"agree": 2, "disagree": 0}, "on_each_pair's_order": {"agree": 1, "disagree": 0}, "mean_difference": -0.125, "mean_absolute_difference_as_percent_of_the_mean_size": 0.0, "mean_absolute_difference_in_changes_between_members_as_percent_of_their_mean_size": 10.1}}}]}